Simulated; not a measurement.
{"series": "Ions by the loss of iPr-fmd from La(iPr-fmd)ₙ, in the gas", "what_changes": "the number of iPr-fmd ligands, n", "about": "These values are gathered from the members' own records, and the series may have further members that aren't given here. A pair of members is compared in the methods that have both. The methods disagree on it if two put it in opposite orders, each by more than any stated margin, and it's otherwise too close to tell if one is within that margin. Signs are counted likewise. A percentage is null where the mean size is within the margin. Agreement between methods doesn't show that they're right.", "quantities": [{"quantity": "the threshold at 0 K of dissociative attachment, with the electron on what is lost, in eV", "methods_and_checks": ["A threshold is the least energy that an electron has to bring for the parts at rest, with no barrier or resonance calculated, and a negative one means that the step gives out energy. Single points in PySCF, in a triple-zeta basis with diffuse functions (quadruple zeta for CCSD(T)), on ωB97X-D3(BJ) structures, with a shared spin–orbit shift and, unless the value is vertical, zero-point energy. A member may never have been made. Each ion has the lowest form that any start reached. Other isomers weren't searched for, and may lie lower. Thresholds of attachment aren't checked against measurements."], "members": [{"member": "e⁻ + La(iPr-fmd) → La + iPr-fmd⁻", "note": "The methods disagree on the spin of La(iPr-fmd): the triplet is lower in r²SCAN-D4, by up to 0.21 eV. The relaxed La(iPr-fmd) is taken as the singlet in every method. In the reference determinant of B2GP-PLYP-D3(BJ), La is a mixture of spins (⟨S²⟩ is 1.29, against 0.75 for a pure doublet), which makes B2GP-PLYP-D3(BJ) less sure. Its own record has more doubts.", "ωB97M-V": 2.54, "PBE0-D3(BJ)": 2.39, "r²SCAN-D4": 2.06, "B2GP-PLYP-D3(BJ)": 2.67}, {"member": "e⁻ + La(iPr-fmd)2 → La(iPr-fmd) + iPr-fmd⁻", "note": "The methods disagree on the spin of La(iPr-fmd): the triplet is lower in r²SCAN-D4, by up to 0.21 eV. The relaxed La(iPr-fmd) is taken as the singlet in every method.", "ωB97M-V": 2.7, "PBE0-D3(BJ)": 2.92, "r²SCAN-D4": 2.96, "B2GP-PLYP-D3(BJ)": 2.86}, {"member": "e⁻ + La(iPr-fmd)3 → La(iPr-fmd)2 + iPr-fmd⁻", "ωB97M-V": 3.16, "PBE0-D3(BJ)": 2.98, "r²SCAN-D4": 2.79, "B2GP-PLYP-D3(BJ)": 3.19}], "agreement": {"margin": 0.05, "all methods": {"on_each_member's_sign": {"agree": 3, "disagree": 0}, "on_each_pair's_order": {"agree": 2, "disagree": 1}}, "PBE0-D3(BJ) against ωB97M-V": {"on_each_member's_sign": {"agree": 3, "disagree": 0}, "on_each_pair's_order": {"agree": 3, "disagree": 0}, "mean_difference": -0.0367, "mean_absolute_difference_as_percent_of_the_mean_size": 6.5, "mean_absolute_difference_in_changes_between_members_as_percent_of_their_mean_size": 64.5}, "r²SCAN-D4 against ωB97M-V": {"on_each_member's_sign": {"agree": 3, "disagree": 0}, "on_each_pair's_order": {"agree": 2, "disagree": 1}, "mean_difference": -0.197, "mean_absolute_difference_as_percent_of_the_mean_size": 13.2, "mean_absolute_difference_in_changes_between_members_as_percent_of_their_mean_size": 119.4}, "B2GP-PLYP-D3(BJ) against ωB97M-V": {"on_each_member's_sign": {"agree": 3, "disagree": 0}, "on_each_pair's_order": {"agree": 3, "disagree": 0}, "mean_difference": 0.107, "mean_absolute_difference_as_percent_of_the_mean_size": 3.8, "mean_absolute_difference_in_changes_between_members_as_percent_of_their_mean_size": 21.0}}}, {"quantity": "the threshold at 0 K of dissociative ionisation, in eV", "methods_and_checks": ["A threshold is the least energy that an electron has to bring for the parts at rest, with no barrier or resonance calculated, and a negative one means that the step gives out energy. Single points in PySCF, in a triple-zeta basis with diffuse functions (quadruple zeta for CCSD(T)), on ωB97X-D3(BJ) structures, with a shared spin–orbit shift and, unless the value is vertical, zero-point energy. A member may never have been made. Each ion has the lowest form that any start reached. Other isomers weren't searched for, and may lie lower. The check that follows covers only the members that are marked as within it. On 16 measured thresholds of dissociative ionisation (of halomethanes, three hydrides and three carbonyls), ωB97M-V is off by a mean of 0.25 eV (2.1%), which passes the limit of 3% that was set beforehand, as do its trends."], "members": [{"member": "e⁻ + La(iPr-fmd) → La⁺ + iPr-fmd + 2 e⁻", "note": "The methods disagree on the spin of La(iPr-fmd): the triplet is lower in r²SCAN-D4, by up to 0.21 eV. The relaxed La(iPr-fmd) is taken as the singlet in every method. One determinant may give only part of the spin–orbit lowering of the free La⁺, so thresholds that produce it may be too high.", "ωB97M-V": 10.0, "PBE0-D3(BJ)": 9.76, "r²SCAN-D4": 9.46, "B2GP-PLYP-D3(BJ)": 10.32}, {"member": "e⁻ + La(iPr-fmd)2 → La(iPr-fmd)⁺ (rearranged) + iPr-fmd + 2 e⁻", "note": "La(iPr-fmd)⁺ has 2 new La–C contacts at a bonding distance (3.24 Å). So this value isn't comparable with an intact ion's.", "ωB97M-V": 9.27, "PBE0-D3(BJ)": 9.15, "r²SCAN-D4": 8.98, "B2GP-PLYP-D3(BJ)": 9.45}, {"member": "e⁻ + La(iPr-fmd)3 → La(iPr-fmd)2⁺ + iPr-fmd + 2 e⁻", "ωB97M-V": 9.03, "PBE0-D3(BJ)": 8.85, "r²SCAN-D4": 8.73, "B2GP-PLYP-D3(BJ)": 9.21}], "agreement": {"margin": 0.05, "all methods": {"on_each_member's_sign": {"agree": 3, "disagree": 0}, "on_each_pair's_order": {"agree": 3, "disagree": 0}}, "PBE0-D3(BJ) against ωB97M-V": {"on_each_member's_sign": {"agree": 3, "disagree": 0}, "on_each_pair's_order": {"agree": 3, "disagree": 0}, "mean_difference": -0.18, "mean_absolute_difference_as_percent_of_the_mean_size": 1.9, "mean_absolute_difference_in_changes_between_members_as_percent_of_their_mean_size": 12.4}, "r²SCAN-D4 against ωB97M-V": {"on_each_member's_sign": {"agree": 3, "disagree": 0}, "on_each_pair's_order": {"agree": 3, "disagree": 0}, "mean_difference": -0.377, "mean_absolute_difference_as_percent_of_the_mean_size": 4.0, "mean_absolute_difference_in_changes_between_members_as_percent_of_their_mean_size": 25.8}, "B2GP-PLYP-D3(BJ) against ωB97M-V": {"on_each_member's_sign": {"agree": 3, "disagree": 0}, "on_each_pair's_order": {"agree": 3, "disagree": 0}, "mean_difference": 0.227, "mean_absolute_difference_as_percent_of_the_mean_size": 2.4, "mean_absolute_difference_in_changes_between_members_as_percent_of_their_mean_size": 14.4}}}, {"quantity": "the threshold at 0 K of dissociative attachment, with the electron on what remains, in eV", "methods_and_checks": ["A threshold is the least energy that an electron has to bring for the parts at rest, with no barrier or resonance calculated, and a negative one means that the step gives out energy. Single points in PySCF, in a triple-zeta basis with diffuse functions (quadruple zeta for CCSD(T)), on ωB97X-D3(BJ) structures, with a shared spin–orbit shift and, unless the value is vertical, zero-point energy. A member may never have been made. Each ion has the lowest form that any start reached. Other isomers weren't searched for, and may lie lower. Thresholds of attachment aren't checked against measurements."], "members": [{"member": "e⁻ + La(iPr-fmd) → La⁻ + iPr-fmd", "note": "The methods disagree on the spin of La(iPr-fmd): the triplet is lower in r²SCAN-D4, by up to 0.21 eV. The relaxed La(iPr-fmd) is taken as the singlet in every method. One determinant may give only part of the spin–orbit lowering of the free La⁻, so thresholds that produce it may be too high.", "ωB97M-V": 4.29, "PBE0-D3(BJ)": 3.85, "r²SCAN-D4": 3.52, "B2GP-PLYP-D3(BJ)": 4.44}, {"member": "e⁻ + La(iPr-fmd)2 → La(iPr-fmd)⁻ + iPr-fmd", "note": "In the reference determinant of B2GP-PLYP-D3(BJ), La(iPr-fmd)⁻ is a mixture of spins (⟨S²⟩ is 1.31, against 0.75 for a pure doublet), which makes B2GP-PLYP-D3(BJ) less sure.", "ωB97M-V": 4.48, "PBE0-D3(BJ)": 4.32, "r²SCAN-D4": 4.12, "B2GP-PLYP-D3(BJ)": 4.79}, {"member": "e⁻ + La(iPr-fmd)3 → La(iPr-fmd)2⁻ + iPr-fmd", "ωB97M-V": 4.94, "PBE0-D3(BJ)": 4.79, "r²SCAN-D4": 4.61, "B2GP-PLYP-D3(BJ)": 5.08}], "agreement": {"margin": 0.05, "all methods": {"on_each_member's_sign": {"agree": 3, "disagree": 0}, "on_each_pair's_order": {"agree": 3, "disagree": 0}}, "PBE0-D3(BJ) against ωB97M-V": {"on_each_member's_sign": {"agree": 3, "disagree": 0}, "on_each_pair's_order": {"agree": 3, "disagree": 0}, "mean_difference": -0.25, "mean_absolute_difference_as_percent_of_the_mean_size": 5.5, "mean_absolute_difference_in_changes_between_members_as_percent_of_their_mean_size": 44.6}, "r²SCAN-D4 against ωB97M-V": {"on_each_member's_sign": {"agree": 3, "disagree": 0}, "on_each_pair's_order": {"agree": 3, "disagree": 0}, "mean_difference": -0.487, "mean_absolute_difference_as_percent_of_the_mean_size": 10.6, "mean_absolute_difference_in_changes_between_members_as_percent_of_their_mean_size": 67.7}, "B2GP-PLYP-D3(BJ) against ωB97M-V": {"on_each_member's_sign": {"agree": 3, "disagree": 0}, "on_each_pair's_order": {"agree": 3, "disagree": 0}, "mean_difference": 0.2, "mean_absolute_difference_as_percent_of_the_mean_size": 4.4, "mean_absolute_difference_in_changes_between_members_as_percent_of_their_mean_size": 26.2}}}]}